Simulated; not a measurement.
{"material": "amorphous Hf₀.₇Lu₀.₃O₁.₈₅ on Si", "family": "amorphous insulators on silicon, germanium and other cubic channels", "design": {"channel": "Si", "host": "Hf", "guest": "Lu", "share": 0.3, "nitrogen": 0}, "what": "one periodic stack of amorphous Hf₀.₇Lu₀.₃O₁.₈₅ and Si(001), with two interfaces", "formula": "Hf28Lu12O90Si88", "method": "A stack is periodic, with two abrupt interfaces on Si(001), and has no native oxide, interlayer, hydrogen or fixed charge. The insulator has just enough extra anions to take the electrons of the faces' cut bonds. The insulator was melted and quenched between the faces by the learned potential PET-MAD, with every mass set to 25 u, under restraints that keep the channel whole, its back bonds free of anions, the anions apart and the film unpolarised. Then r²SCAN relaxed it for up to about eight steps at one k-point, with the channel's inner planes held, and lined up the two sides by the potentials at their atoms. The insulator's edges are medians over 6 cells of the glass alone, which PET-MAD quenched and r²SCAN relaxed. They are from PBE0 with 1/ε∞ of exact exchange, in one snapshot of PET-MAD's zero-point and 300 K vibrations. The channel's edges are HSE06's at r²SCAN's lattice, with the valence edge raised as spin–orbit coupling raises r²SCAN's. The code is our DFT code, but for the channel's lattice and spin–orbit shift and the glass's ε∞, which are VASP's.", "check_against_measurements": {"summary": "This method failed its check, against internal photoemission from one group on 12 channels and photoemission from seven groups on silicon. Between channels, a change in the insulator's conduction edge over the channel's valence edge was 0.68 eV off (root mean square), where 0.5 was allowed and predicting no change gives 0.70. A change of insulator was 0.69 eV off for electrons, against 0.64, and 0.87 for holes, against 0.92. Without silica, both were about twice as far off as predicting no change. Against internal photoemission, the conduction edges of insulators other than silica lay 0.5 eV too low on silicon, on average, and 0.5 eV too high on germanium. Barriers for holes were 0.7 eV too high on average, and Al₂O₃'s and HfO₂'s on silicon 0.9 to 2.3 eV too high. Nine of the alloy channels weren't compared, SiGe among them. The channel's gap, which the barrier for electrons subtracts, is unchecked, as are the density, the permittivity and the bonds.", "properties": {}}, "caveats": ["The potential feels no long-range field, and it sets where the ions near the interface end up, and so the interface's dipole. Melting eight pairs again in r²SCAN moved their mean barriers by up to 0.7 eV, and the standard errors leave that out.", "A stack has a gap if r²SCAN gives it over 0.3 eV at its one k-point. The others are averaged in, and the mean is unsound if they are the majority.", "By our own rule, a cell is partly crystallised if its cations' strongest Bragg peak is over half a perfect crystal's. Glassy ones have 0.15 to 0.4 of it, and some lie between.", "The hybrid's gaps of these glasses can miss those of real films by about 2 eV either way. Silica's is 9.9 eV against a measured 8.9 (Afanas'ev and Stesmans, 2000)."], "against_photoemission": "This very pair wasn't compared. In the check's HfO₂ on Si, the insulator's conduction edge over the channel's valence edge is 0.65 eV below the median of 3 series of measurements (whose values span 0.1 eV), and the barrier for holes is 1.12 eV above the median of 6 series of measurements (whose values span 0.6 eV). In the check's Hf₀.₇Si₀.₃O₂ on Si, the insulator's conduction edge over the channel's valence edge is 0.37 eV below the median of 2 series of measurements (whose values span 0.5 eV), and the barrier for holes is 1.20 eV above the median of 2 series of measurements (whose values span 0.6 eV). In the check's Hf₀.₉Si₀.₁O₂ on Si, the insulator's conduction edge over the channel's valence edge is 0.25 eV below one group's measured value, and the barrier for holes is 0.63 eV above one group's measured value. This design may miss by another amount.", "this_stack": {"electron_barrier_ev": 2.032, "hole_barrier_ev": 2.951, "r2scan_gap_at_one_k_point_ev": 1.179}, "mean_of_all_stacks": {"electron_barrier_ev": 1.491, "hole_barrier_ev": 3.492, "percent_with_a_gap": 100.0}, "partly_crystallised": false, "strongest_bragg_peak_of_the_cations": 0.419, "mean_atom_of_the_channel_faces": {"bonds_to_insulator_anions": 2.0, "bonds_to_insulator_cations": 0.0, "bonds_along_the_face": 0.0, "share_with_under_four_bonds": 0.0}, "largest_force_left_ev_angstrom": 0.057, "quench_ps": 13.8, "structure_from_learned_potential": {"lattice_angstrom": [[10.88, 0.0, 0.0], [0.0, 10.88, 0.0], [0.0, 0.0, 30.186]], "sites_fractional": [["Si", 0.0168, 0.0228, 0.4488], ["Si", 0.2255, 0.2307, 0.4525], ["Si", 0.023, 0.5155, 0.4505], ["Si", 0.2309, 0.7279, 0.4501], ["Si", 0.5226, 0.0262, 0.4558], ["Si", 0.7376, 0.2277, 0.4587], ["Si", 0.5223, 0.5244, 0.4489], ["Si", 0.7323, 0.7339, 0.4508], ["Si", 0.1288, 0.3754, 0.4053], ["Si", 0.3777, 0.1281, 0.4091], ["Si", 0.1258, 0.8756, 0.4067], ["Si", 0.3783, 0.6286, 0.4048], ["Si", 0.6336, 0.3743, 0.4097], ["Si", 0.8724, 0.1287, 0.4066], ["Si", 0.6252, 0.8815, 0.4083], ["Si", 0.878, 0.626, 0.4072], ["Si", 0.9983, 0.2531, 0.361], ["Si", 0.2551, 0.0005, 0.3621], ["Si", 0.9999, 0.7521, 0.3611], ["Si", 0.2529, 0.5007, 0.3604], ["Si", 0.5021, 0.2532, 0.3629], ["Si", 0.7508, 0.0009, 0.3613], ["Si", 0.5017, 0.7567, 0.361], ["Si", 0.7534, 0.4986, 0.3619], ["Si", 0.125, 0.125, 0.3154], ["Si", 0.375, 0.375, 0.3154], ["Si", 0.125, 0.625, 0.3154], ["Si", 0.375, 0.875, 0.3154], ["Si", 0.625, 0.125, 0.3154], ["Si", 0.875, 0.375, 0.3154], ["Si", 0.625, 0.625, 0.3154], ["Si", 0.875, 0.875, 0.3154], ["Si", 0.0, 0.0, 0.2703], ["Si", 0.25, 0.25, 0.2703], ["Si", 0.0, 0.5, 0.2703], ["Si", 0.25, 0.75, 0.2703], ["Si", 0.5, 0.0, 0.2703], ["Si", 0.75, 0.25, 0.2703], ["Si", 0.5, 0.5, 0.2703], ["Si", 0.75, 0.75, 0.2703], ["Si", 0.125, 0.375, 0.2253], ["Si", 0.375, 0.125, 0.2253], ["Si", 0.125, 0.875, 0.2253], ["Si", 0.375, 0.625, 0.2253], ["Si", 0.625, 0.375, 0.2253], ["Si", 0.875, 0.125, 0.2253], ["Si", 0.625, 0.875, 0.2253], ["Si", 0.875, 0.625, 0.2253], ["Si", 0.0, 0.25, 0.1802], ["Si", 0.25, 0.0, 0.1802], ["Si", 0.0, 0.75, 0.1802], ["Si", 0.25, 0.5, 0.1802], ["Si", 0.5, 0.25, 0.1802], ["Si", 0.75, 0.0, 0.1802], ["Si", 0.5, 0.75, 0.1802], ["Si", 0.75, 0.5, 0.1802], ["Si", 0.125, 0.125, 0.1352], ["Si", 0.375, 0.375, 0.1352], ["Si", 0.125, 0.625, 0.1352], ["Si", 0.375, 0.875, 0.1352], ["Si", 0.625, 0.125, 0.1352], ["Si", 0.875, 0.375, 0.1352], ["Si", 0.625, 0.625, 0.1352], ["Si", 0.875, 0.875, 0.1352], ["Si", 0.995, 0.0073, 0.0906], ["Si", 0.2466, 0.2495, 0.0883], ["Si", 0.0043, 0.4965, 0.0893], ["Si", 0.2507, 0.745, 0.0911], ["Si", 0.5061, 0.9976, 0.0892], ["Si", 0.7506, 0.2475, 0.0887], ["Si", 0.4996, 0.5042, 0.0905], ["Si", 0.7446, 0.7499, 0.089], ["Si", 0.1206, 0.3712, 0.0391], ["Si", 0.3793, 0.123, 0.0461], ["Si", 0.1191, 0.8724, 0.0519], ["Si", 0.37, 0.619, 0.0434], ["Si", 0.6288, 0.3835, 0.0469], ["Si", 0.8727, 0.1237, 0.0396], ["Si", 0.6239, 0.8726, 0.0393], ["Si", 0.874, 0.6213, 0.0478], ["Si", 0.9684, 0.2727, 0.9921], ["Si", 0.2555, 0.9801, 0.0086], ["Si", 0.9873, 0.7597, 0.0062], ["Si", 0.2716, 0.4733, 0.9956], ["Si", 0.4901, 0.2716, 0.0054], ["Si", 0.7835, 0.9651, 0.9944], ["Si", 0.4652, 0.7675, 0.999], ["Si", 0.7704, 0.4873, 0.9995], ["O", 0.129, 0.6194, 0.4691], ["O", 0.5678, 0.5173, 0.7461], ["O", 0.8343, 0.5353, 0.6604], ["Hf", 0.956, 0.9298, 0.6555], ["O", 0.1188, 0.6337, 0.8308], ["O", 0.2762, 0.256, 0.5998], ["O", 0.6275, 0.0996, 0.6232], ["O", 0.1898, 0.0131, 0.5396], ["Lu", 0.4276, 0.9733, 0.7427], ["O", 0.0967, 0.5298, 0.6747], ["O", 0.6087, 0.6372, 0.8231], ["O", 0.6018, 0.8867, 0.7642], ["Hf", 0.6607, 0.5946, 0.8954], ["O", 0.2884, 0.9694, 0.797], ["Lu", 0.4284, 0.5293, 0.8015], ["O", 0.1159, 0.13, 0.4606], ["O", 0.0413, 0.2698, 0.5789], ["O", 0.0585, 0.6857, 0.9694], ["O", 0.131, 0.2865, 0.6721], ["O", 0.4858, 0.1116, 0.7908], ["O", 0.2379, 0.8563, 0.7155], ["O", 0.4908, 0.7324, 0.9474], ["O", 0.2745, 0.7719, 0.4998], ["O", 0.0555, 0.3999, 0.7588], ["O", 0.2455, 0.7572, 0.8925], ["Lu", 0.233, 0.6398, 0.7174], ["O", 0.7571, 0.0057, 0.9426], ["Hf", 0.3876, 0.8642, 0.9141], ["O", 0.5496, 0.515, 0.5764], ["O", 0.796, 0.5335, 0.5694], ["O", 0.5569, 0.5755, 0.6562], ["Hf", 0.9705, 0.7215, 0.8061], ["O", 0.8203, 0.8598, 0.8124], ["O", 0.4633, 0.9533, 0.6727], ["O", 0.0351, 0.5106, 0.5859], ["O", 0.0535, 0.6647, 0.7455], ["O", 0.3499, 0.7126, 0.6654], ["Hf", 0.1455, 0.1141, 0.5909], ["Hf", 0.6802, 0.4607, 0.6241], ["O", 0.3552, 0.0128, 0.6009], ["Hf", 0.1236, 0.1018, 0.9108], ["O", 0.792, 0.2627, 0.5085], ["O", 0.5136, 0.7715, 0.5812], ["Hf", 0.337, 0.9116, 0.5442], ["O", 0.6665, 0.005, 0.8562], ["O", 0.3066, 0.4654, 0.8492], ["O", 0.9699, 0.9401, 0.7231], ["Lu", 0.6532, 0.6669, 0.5455], ["O", 0.0311, 0.4505, 0.8889], ["Hf", 0.6148, 0.8288, 0.827], ["O", 0.1797, 0.0466, 0.9693], ["O", 0.4429, 0.8377, 0.8507], ["Hf", 0.2491, 0.7953, 0.8269], ["O", 0.335, 0.6935, 0.7824], ["Hf", 0.1363, 0.9821, 0.7493], ["O", 0.2835, 0.5225, 0.5724], ["O", 0.0866, 0.8662, 0.8017], ["Lu", 0.3737, 0.3794, 0.9059], ["Hf", 0.6338, 0.1842, 0.8203], ["O", 0.2672, 0.0022, 0.8827], ["O", 0.8893, 0.8602, 0.9848], ["Hf", 0.8812, 0.3485, 0.8905], ["O", 0.9922, 0.7465, 0.5577], ["Hf", 0.8771, 0.8941, 0.5451], ["O", 0.8627, 0.3789, 0.9767], ["Hf", 0.1673, 0.4079, 0.6257], ["O", 0.8204, 0.3939, 0.7455], ["Hf", 0.9241, 0.257, 0.771], ["O", 0.2716, 0.089, 0.7228], ["O", 0.2686, 0.283, 0.4989], ["Lu", 0.1027, 0.627, 0.9063], ["Hf", 0.708, 0.4996, 0.7871], ["O", 0.7742, 0.7768, 0.5003], ["Hf", 0.2987, 0.8865, 0.6507], ["O", 0.3804, 0.3638, 0.9851], ["O", 0.6928, 0.7793, 0.8881], ["O", 0.3971, 0.2656, 0.6983], ["O", 0.9968, 0.7602, 0.6517], ["O", 0.4832, 0.197, 0.8718], ["Hf", 0.9115, 0.3782, 0.5523], ["O", 0.723, 0.5567, 0.9558], ["O", 0.951, 0.9693, 0.4924], ["Lu", 0.158, 0.6545, 0.545], ["O", 0.269, 0.7779, 0.589], ["O", 0.9566, 0.0064, 0.5925], ["Hf", 0.4695, 0.4384, 0.6955], ["O", 0.7758, 0.3067, 0.5934], ["O", 0.6044, 0.3579, 0.8092], ["O", 0.7349, 0.2294, 0.8804], ["O", 0.333, 0.4758, 0.651], ["O", 0.8434, 0.6206, 0.7708], ["Lu", 0.3875, 0.3669, 0.5427], ["Hf", 0.915, 0.6449, 0.6104], ["Lu", 0.4507, 0.1764, 0.6347], ["O", 0.4884, 0.9996, 0.9351], ["O", 0.3206, 0.4618, 0.7428], ["O", 0.7743, 0.9295, 0.6741], ["O", 0.5827, 0.3356, 0.6552], ["Hf", 0.6797, 0.166, 0.5648], ["O", 0.7163, 0.9843, 0.5563], ["Hf", 0.3365, 0.1277, 0.8351], ["O", 0.9555, 0.2804, 0.8347], ["Lu", 0.7812, 0.9537, 0.7456], ["O", 0.4611, 0.9666, 0.4995], ["O", 0.9459, 0.7495, 0.8759], ["Lu", 0.1374, 0.3993, 0.8296], ["Lu", 0.6339, 0.9073, 0.6232], ["O", 0.4576, 0.4731, 0.4917], ["O", 0.7747, 0.7695, 0.5945], ["O", 0.5158, 0.4988, 0.8946], ["O", 0.9821, 0.0177, 0.8844], ["Hf", 0.8436, 0.9008, 0.8809], ["O", 0.9975, 0.2302, 0.9406], ["O", 0.0574, 0.1542, 0.7499], ["Hf", 0.6145, 0.1118, 0.9162], ["O", 0.1393, 0.9993, 0.6464], ["O", 0.2217, 0.2389, 0.8822], ["Hf", 0.2282, 0.27, 0.7281], ["O", 0.5148, 0.2331, 0.5643], ["O", 0.3435, 0.8661, 0.9874], ["Hf", 0.4138, 0.6226, 0.6113], ["O", 0.7821, 0.4867, 0.8613], ["O", 0.2441, 0.5055, 0.9443], ["O", 0.6251, 0.6301, 0.4687], ["O", 0.628, 0.1273, 0.4737], ["O", 0.7738, 0.1376, 0.7751], ["O", 0.9705, 0.4548, 0.4953], ["O", 0.5706, 0.2334, 0.9627], ["Hf", 0.9556, 0.5266, 0.719], ["O", 0.25, 0.2495, 0.7971]]}, "structure_after_r2scan": {"lattice_angstrom": [[10.88, 0.0, 0.0], [0.0, 10.88, 0.0], [0.0, 0.0, 30.186]], "sites_fractional": [["Si", 0.0163, 0.0233, 0.4479], ["Si", 0.2256, 0.2308, 0.451], ["Si", 0.022, 0.5149, 0.4493], ["Si", 0.2284, 0.7284, 0.4485], ["Si", 0.5201, 0.0262, 0.4547], ["Si", 0.736, 0.227, 0.457], ["Si", 0.5203, 0.5247, 0.4481], ["Si", 0.7317, 0.7329, 0.4497], ["Si", 0.1283, 0.3755, 0.4047], ["Si", 0.3769, 0.1279, 0.4082], ["Si", 0.1242, 0.8761, 0.406], ["Si", 0.3771, 0.6288, 0.4043], ["Si", 0.632, 0.3745, 0.4096], ["Si", 0.8716, 0.1285, 0.4059], ["Si", 0.6245, 0.8812, 0.4083], ["Si", 0.8771, 0.6256, 0.4067], ["Si", 0.9982, 0.2528, 0.3604], ["Si", 0.2545, 0.0002, 0.3615], ["Si", 0.9995, 0.7514, 0.3606], ["Si", 0.2523, 0.5007, 0.3599], ["Si", 0.5019, 0.2527, 0.3623], ["Si", 0.7501, 0.0005, 0.3608], ["Si", 0.5015, 0.7563, 0.3606], ["Si", 0.7525, 0.4981, 0.3615], ["Si", 0.125, 0.125, 0.3154], ["Si", 0.375, 0.375, 0.3154], ["Si", 0.125, 0.625, 0.3154], ["Si", 0.375, 0.875, 0.3154], ["Si", 0.625, 0.125, 0.3154], ["Si", 0.875, 0.375, 0.3154], ["Si", 0.625, 0.625, 0.3154], ["Si", 0.875, 0.875, 0.3154], ["Si", 0.0, 0.0, 0.2703], ["Si", 0.25, 0.25, 0.2703], ["Si", 0.0, 0.5, 0.2703], ["Si", 0.25, 0.75, 0.2703], ["Si", 0.5, 0.0, 0.2703], ["Si", 0.75, 0.25, 0.2703], ["Si", 0.5, 0.5, 0.2703], ["Si", 0.75, 0.75, 0.2703], ["Si", 0.125, 0.375, 0.2253], ["Si", 0.375, 0.125, 0.2253], ["Si", 0.125, 0.875, 0.2253], ["Si", 0.375, 0.625, 0.2253], ["Si", 0.625, 0.375, 0.2253], ["Si", 0.875, 0.125, 0.2253], ["Si", 0.625, 0.875, 0.2253], ["Si", 0.875, 0.625, 0.2253], ["Si", 0.0, 0.25, 0.1802], ["Si", 0.25, 0.0, 0.1802], ["Si", 0.0, 0.75, 0.1802], ["Si", 0.25, 0.5, 0.1802], ["Si", 0.5, 0.25, 0.1802], ["Si", 0.75, 0.0, 0.1802], ["Si", 0.5, 0.75, 0.1802], ["Si", 0.75, 0.5, 0.1802], ["Si", 0.125, 0.125, 0.1352], ["Si", 0.375, 0.375, 0.1352], ["Si", 0.125, 0.625, 0.1352], ["Si", 0.375, 0.875, 0.1352], ["Si", 0.625, 0.125, 0.1352], ["Si", 0.875, 0.375, 0.1352], ["Si", 0.625, 0.625, 0.1352], ["Si", 0.875, 0.875, 0.1352], ["Si", 0.9964, 0.0057, 0.0904], ["Si", 0.247, 0.2492, 0.0882], ["Si", 0.004, 0.4962, 0.0891], ["Si", 0.2511, 0.7446, 0.0909], ["Si", 0.5058, 0.9976, 0.0892], ["Si", 0.7513, 0.2467, 0.0887], ["Si", 0.5001, 0.503, 0.0904], ["Si", 0.7457, 0.7486, 0.0891], ["Si", 0.1208, 0.3707, 0.0386], ["Si", 0.3792, 0.1225, 0.0457], ["Si", 0.1195, 0.8711, 0.051], ["Si", 0.37, 0.6173, 0.0429], ["Si", 0.6291, 0.3815, 0.0466], ["Si", 0.8731, 0.1219, 0.0394], ["Si", 0.6246, 0.8719, 0.0397], ["Si", 0.8736, 0.6202, 0.047], ["Si", 0.9688, 0.2702, 0.9919], ["Si", 0.2578, 0.9782, 0.0083], ["Si", 0.9871, 0.7587, 0.0054], ["Si", 0.272, 0.4717, 0.9948], ["Si", 0.4901, 0.2705, 0.0049], ["Si", 0.783, 0.9633, 0.9945], ["Si", 0.4679, 0.7656, 0.9993], ["Si", 0.77, 0.4841, 0.9992], ["O", 0.1279, 0.6193, 0.4676], ["O", 0.5687, 0.5128, 0.7457], ["O", 0.8353, 0.5316, 0.659], ["Hf", 0.9553, 0.9262, 0.6548], ["O", 0.1191, 0.627, 0.8297], ["O", 0.279, 0.2587, 0.5988], ["O", 0.6273, 0.0966, 0.6212], ["O", 0.1809, 0.017, 0.5383], ["Lu", 0.4296, 0.9735, 0.741], ["O", 0.0981, 0.5267, 0.6741], ["O", 0.61, 0.6352, 0.8218], ["O", 0.6014, 0.8852, 0.7636], ["Hf", 0.6608, 0.5913, 0.8946], ["O", 0.2916, 0.9656, 0.7944], ["Lu", 0.4298, 0.5296, 0.8011], ["O", 0.1152, 0.1309, 0.4596], ["O", 0.0413, 0.2679, 0.5782], ["O", 0.0572, 0.6862, 0.9678], ["O", 0.1326, 0.2822, 0.6701], ["O", 0.485, 0.112, 0.7889], ["O", 0.235, 0.8526, 0.7134], ["O", 0.4949, 0.7325, 0.9474], ["O", 0.2702, 0.775, 0.4982], ["O", 0.0572, 0.3955, 0.757], ["O", 0.2451, 0.7537, 0.8918], ["Lu", 0.2349, 0.6377, 0.7165], ["O", 0.7514, 0.0034, 0.943], ["Hf", 0.3869, 0.8587, 0.9142], ["O", 0.5502, 0.5091, 0.5762], ["O", 0.796, 0.53, 0.568], ["O", 0.5586, 0.5697, 0.6562], ["Hf", 0.9735, 0.7184, 0.8051], ["O", 0.8214, 0.8572, 0.8116], ["O", 0.4616, 0.9546, 0.6699], ["O", 0.0359, 0.5085, 0.5848], ["O", 0.0551, 0.6626, 0.7443], ["O", 0.3516, 0.7127, 0.664], ["Hf", 0.1472, 0.1153, 0.5915], ["Hf", 0.6816, 0.4548, 0.6236], ["O", 0.3439, 0.0174, 0.5995], ["Hf", 0.1245, 0.097, 0.9096], ["O", 0.7917, 0.2615, 0.5068], ["O", 0.5165, 0.7657, 0.582], ["Hf", 0.3271, 0.9165, 0.5423], ["O", 0.6638, 0.0016, 0.8553], ["O", 0.3089, 0.4549, 0.8471], ["O", 0.9701, 0.9333, 0.7225], ["Lu", 0.6535, 0.6619, 0.5446], ["O", 0.0303, 0.446, 0.8876], ["Hf", 0.6148, 0.8261, 0.8264], ["O", 0.1857, 0.0388, 0.9669], ["O", 0.4435, 0.8345, 0.8507], ["Hf", 0.251, 0.7964, 0.8266], ["O", 0.3347, 0.6928, 0.7819], ["Hf", 0.1365, 0.9786, 0.748], ["O", 0.2848, 0.5225, 0.5724], ["O", 0.0883, 0.8638, 0.8009], ["Lu", 0.3763, 0.3731, 0.9046], ["Hf", 0.6347, 0.179, 0.8192], ["O", 0.2606, 0.9937, 0.8784], ["O", 0.8886, 0.8591, 0.9836], ["Hf", 0.8812, 0.3432, 0.8894], ["O", 0.993, 0.7439, 0.5564], ["Hf", 0.8776, 0.8919, 0.5439], ["O", 0.863, 0.376, 0.9767], ["Hf", 0.1684, 0.4081, 0.625], ["O", 0.8215, 0.3919, 0.744], ["Hf", 0.9238, 0.2538, 0.7694], ["O", 0.2708, 0.0859, 0.7209], ["O", 0.2718, 0.2832, 0.4972], ["Lu", 0.1038, 0.6223, 0.9056], ["Hf", 0.7094, 0.4965, 0.7863], ["O", 0.7749, 0.7734, 0.4994], ["Hf", 0.2963, 0.8854, 0.6492], ["O", 0.3805, 0.3626, 0.9842], ["O", 0.694, 0.7756, 0.8871], ["O", 0.3966, 0.2619, 0.6972], ["O", 0.9953, 0.7565, 0.6505], ["O", 0.4827, 0.1965, 0.8698], ["Hf", 0.912, 0.3758, 0.5511], ["O", 0.7206, 0.5511, 0.9551], ["O", 0.9496, 0.9696, 0.4914], ["Lu", 0.1589, 0.6527, 0.5438], ["O", 0.2669, 0.781, 0.5872], ["O", 0.9529, 0.0019, 0.5922], ["Hf", 0.4701, 0.4337, 0.6952], ["O", 0.776, 0.3031, 0.5921], ["O", 0.6118, 0.3524, 0.8079], ["O", 0.7342, 0.2251, 0.8795], ["O", 0.3335, 0.4753, 0.6515], ["O", 0.8463, 0.6167, 0.7705], ["Lu", 0.3885, 0.366, 0.5425], ["Hf", 0.9143, 0.6423, 0.6087], ["Lu", 0.4514, 0.1735, 0.6337], ["O", 0.4776, 0.0042, 0.9314], ["O", 0.3216, 0.4589, 0.7425], ["O", 0.7733, 0.9273, 0.6733], ["O", 0.5834, 0.3305, 0.6547], ["Hf", 0.6802, 0.1628, 0.563], ["O", 0.7159, 0.9811, 0.5545], ["Hf", 0.3355, 0.1246, 0.834], ["O", 0.9537, 0.2775, 0.8329], ["Lu", 0.7822, 0.9502, 0.7451], ["O", 0.4557, 0.9707, 0.4989], ["O", 0.9477, 0.7467, 0.875], ["Lu", 0.1361, 0.3987, 0.828], ["Lu", 0.6358, 0.9046, 0.6218], ["O", 0.4571, 0.4773, 0.4919], ["O", 0.7745, 0.7661, 0.5929], ["O", 0.5139, 0.4986, 0.8916], ["O", 0.98, 0.0161, 0.884], ["Hf", 0.8443, 0.8962, 0.88], ["O", 0.9991, 0.2261, 0.9406], ["O", 0.0545, 0.1499, 0.7471], ["Hf", 0.6125, 0.1097, 0.9155], ["O", 0.1363, 0.9973, 0.6461], ["O", 0.2235, 0.233, 0.8817], ["Hf", 0.2272, 0.2661, 0.727], ["O", 0.5159, 0.2302, 0.5624], ["O", 0.3473, 0.8642, 0.9879], ["Hf", 0.4173, 0.6189, 0.6113], ["O", 0.7818, 0.4825, 0.861], ["O", 0.2444, 0.5029, 0.9433], ["O", 0.6241, 0.6301, 0.4672], ["O", 0.6263, 0.1271, 0.4723], ["O", 0.7743, 0.1338, 0.7737], ["O", 0.9714, 0.4535, 0.4944], ["O", 0.5671, 0.2332, 0.9611], ["Hf", 0.9566, 0.5243, 0.7183], ["O", 0.2442, 0.2416, 0.7959]]}, "definitions": "The barrier for holes is the channel's valence edge less the insulator's, and that for electrons is the insulator's conduction edge less the channel's. By our own rule, the glass's valence edge passes over one filled level for every 20 anions, which in oxides usually puts it 0.2 to 0.7 eV under the highest, and with nitrogen can put it further. Its conduction edge passes over up to as many empty levels that are spread over fewer than ten atoms.", "run_times": ["r²SCAN and HSE06 on the channel's crystal in our DFT code (8 atoms): 26 s on 16 vCPUs (Intel Xeon).", "melt, quench and vibrations of the glass with PET-MAD, 6 runs (97 atoms): 1,562 to 2,015 s each on 4 vCPUs (AMD EPYC).", "r²SCAN relaxation of the glass in our DFT code, 6 runs (97 atoms): 125 to 621 s each on 16 vCPUs (AMD EPYC, Intel Xeon).", "levels of the glass in our DFT code, once with HSE06 and twice with dielectric-dependent PBE0, 6 runs (97 atoms): 399 to 731 s each on 16 vCPUs (AMD EPYC, Intel Xeon).", "melt and quench of the insulator on the channel with PET-MAD, 10 runs (218 atoms): 558 to 1,897 s each on 16 vCPUs (AMD EPYC, Intel Xeon).", "r²SCAN relaxation of the stack in our DFT code, 10 runs (218 atoms): 153 to 348 s each on 16 vCPUs (AMD EPYC, Intel Xeon)."]}